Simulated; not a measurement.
{"series": "Guests making the same hops into vacancies of amorphous NbN: hop 3, between sites of Nb", "what_changes": "the guest", "about": "These values are gathered from the members' own records, and the series may have further members that aren't given here. A pair of members is compared in the methods that have both. The methods disagree on it if two put it in opposite orders, each by more than any stated margin, and it's otherwise too close to tell if one is within that margin. Signs are counted likewise. A percentage is null where the mean size is within the margin. Agreement between methods doesn't show that they're right.", "quantities": [{"quantity": "the energy of putting the guest on that site, against both elements, in eV", "methods_and_checks": ["Plane-wave PAW DFT, on paths that a learned potential proposed, in cells of 100 to 120 atoms that learned potentials quenched. The other methods are single points on them, and PBEsol's and RPBE's are scaled to their own volumes. This sort of host hasn't been checked. In metallic glasses, changes between guests in the main method's mean activation over the host's own atom missed those in measured activation energies of diffusion by 105% of their size. Sites differ, and one guest's barriers in one host scatter by a median 60% of their mean."], "members": [{"member": "Li", "r²SCAN": 0.06, "PBEsol": 0.31, "RPBE": -0.13}, {"member": "Be", "note": "With no vacancy beside it, the guest slid 1.1 Å off the site.", "r²SCAN": 1.11, "PBEsol": 1.33, "RPBE": 0.85}, {"member": "B", "r²SCAN": 2.35, "PBEsol": 2.54, "RPBE": 2.01}, {"member": "Na", "r²SCAN": 0.91, "PBEsol": 1.25, "RPBE": 0.9}, {"member": "Mg", "r²SCAN": 0.03, "PBEsol": 0.22, "RPBE": 0.0}, {"member": "Al", "r²SCAN": 0.85, "PBEsol": 0.9, "RPBE": 0.74}, {"member": "Si", "r²SCAN": 2.42, "PBEsol": 2.2, "RPBE": 2.13}, {"member": "P", "r²SCAN": 2.53, "PBEsol": 2.65, "RPBE": 2.29}, {"member": "K", "r²SCAN": 2.46, "PBEsol": 2.8, "RPBE": 2.44}, {"member": "Ti", "r²SCAN": -0.95, "PBEsol": -0.9, "RPBE": -0.91}, {"member": "V", "r²SCAN": 0.42, "PBEsol": 0.83, "RPBE": 0.6}, {"member": "Cr"}, {"member": "Mn"}, {"member": "Fe"}, {"member": "Co"}, {"member": "Ni"}, {"member": "Cu", "r²SCAN": 2.44, "PBEsol": 2.59, "RPBE": 2.12}, {"member": "Zn", "r²SCAN": 2.43, "PBEsol": 2.61, "RPBE": 2.27}, {"member": "Ga", "r²SCAN": 2.52, "PBEsol": 2.6, "RPBE": 2.24}, {"member": "Ge", "r²SCAN": 3.14, "PBEsol": 3.07, "RPBE": 2.76}, {"member": "Y", "r²SCAN": -1.82, "PBEsol": -1.79, "RPBE": -1.81}, {"member": "Zr", "r²SCAN": -1.61, "PBEsol": -1.62, "RPBE": -1.57}, {"member": "Mo", "r²SCAN": 1.65, "PBEsol": 1.62, "RPBE": 1.55}, {"member": "Ru", "r²SCAN": 2.19, "PBEsol": 2.46, "RPBE": 1.99}, {"member": "Rh", "r²SCAN": 1.66, "PBEsol": 1.92, "RPBE": 1.49}, {"member": "Pd", "r²SCAN": 2.04, "PBEsol": 2.19, "RPBE": 1.81}, {"member": "Ag", "r²SCAN": 3.32, "PBEsol": 3.47, "RPBE": 3.05}, {"member": "In", "r²SCAN": 3.36, "PBEsol": 3.53, "RPBE": 3.27}, {"member": "Sn", "r²SCAN": 3.78, "PBEsol": 3.76, "RPBE": 3.42}, {"member": "Sb", "r²SCAN": 4.09, "PBEsol": 4.03, "RPBE": 3.64}, {"member": "La", "r²SCAN": -0.7, "PBEsol": -0.49, "RPBE": -0.84}, {"member": "Hf", "r²SCAN": -1.71, "PBEsol": -1.58, "RPBE": -1.56}, {"member": "Ta", "r²SCAN": 0.19, "PBEsol": 0.15, "RPBE": 0.17}, {"member": "W", "r²SCAN": 2.16, "PBEsol": 2.02, "RPBE": 2.01}, {"member": "Re", "r²SCAN": 3.25, "PBEsol": 3.22, "RPBE": 3.12}, {"member": "Ir", "r²SCAN": 2.26, "PBEsol": 2.5, "RPBE": 2.06}, {"member": "Pt", "r²SCAN": 2.25, "PBEsol": 2.45, "RPBE": 2.03}, {"member": "Au", "r²SCAN": 3.38, "PBEsol": 3.6, "RPBE": 3.08}, {"member": "Bi", "r²SCAN": 4.71, "PBEsol": 4.57, "RPBE": 4.21}]}, {"quantity": "the guest's binding to the vacancy, positive where they attract, in eV", "methods_and_checks": ["Plane-wave PAW DFT, on paths that a learned potential proposed, in cells of 100 to 120 atoms that learned potentials quenched. The other methods are single points on them, and PBEsol's and RPBE's are scaled to their own volumes. This sort of host hasn't been checked. In metallic glasses, changes between guests in the main method's mean activation over the host's own atom missed those in measured activation energies of diffusion by 105% of their size. Sites differ, and one guest's barriers in one host scatter by a median 60% of their mean."], "members": [{"member": "Li", "note": "Its record lists a doubt.", "r²SCAN": -0.26, "PBEsol": -0.31, "RPBE": -0.18}, {"member": "Be", "note": "Its record lists a doubt.", "r²SCAN": -0.58, "PBEsol": -0.57, "RPBE": -0.48}, {"member": "B", "note": "Its record lists a doubt.", "r²SCAN": -0.42, "PBEsol": -0.36, "RPBE": -0.52}, {"member": "Na", "r²SCAN": -0.05, "PBEsol": -0.11, "RPBE": 0.0}, {"member": "Mg", "r²SCAN": -0.07, "PBEsol": -0.16, "RPBE": -0.07}, {"member": "Al", "r²SCAN": -0.23, "PBEsol": -0.31, "RPBE": -0.29}, {"member": "Si", "note": "The guest's places with and without the vacancy are 1.8 Å apart, so the difference between two sites might count as binding."}, {"member": "P", "r²SCAN": -0.64, "PBEsol": -0.74, "RPBE": -0.51}, {"member": "K", "r²SCAN": -0.02, "PBEsol": 0.06, "RPBE": -0.13}, {"member": "Ti", "r²SCAN": 0.08, "PBEsol": 0.03, "RPBE": 0.09}, {"member": "V", "r²SCAN": -0.09, "PBEsol": -0.06, "RPBE": 0.0}, {"member": "Cr"}, {"member": "Mn"}, {"member": "Fe"}, {"member": "Co"}, {"member": "Ni"}, {"member": "Cu", "note": "Its record lists a doubt.", "r²SCAN": -0.09, "PBEsol": -0.16, "RPBE": -0.08}, {"member": "Zn", "note": "The guest's places with and without the vacancy are 1.1 Å apart, so the difference between two sites might count as binding."}, {"member": "Ga", "note": "The guest's places with and without the vacancy are 1.3 Å apart, so the difference between two sites might count as binding."}, {"member": "Ge", "r²SCAN": -0.61, "PBEsol": -0.36, "RPBE": -0.34}, {"member": "Y", "r²SCAN": 0.11, "PBEsol": -0.03, "RPBE": -0.04}, {"member": "Zr", "r²SCAN": 0.09, "PBEsol": -0.01, "RPBE": 0.0}, {"member": "Mo", "note": "Its record lists a doubt.", "r²SCAN": -0.26, "PBEsol": -0.2, "RPBE": -0.19}, {"member": "Ru", "r²SCAN": -0.21, "PBEsol": -0.31, "RPBE": -0.16}, {"member": "Rh", "note": "Its record lists a doubt.", "r²SCAN": -0.24, "PBEsol": -0.33, "RPBE": -0.18}, {"member": "Pd", "r²SCAN": -0.04, "PBEsol": -0.12, "RPBE": 0.0}, {"member": "Ag", "r²SCAN": 0.19, "PBEsol": 0.16, "RPBE": 0.18}, {"member": "In", "note": "Its record lists a doubt.", "r²SCAN": 0.35, "PBEsol": 0.33, "RPBE": 0.26}, {"member": "Sn", "r²SCAN": 0.07, "PBEsol": 0.17, "RPBE": 0.07}, {"member": "Sb", "r²SCAN": -0.08, "PBEsol": 0.1, "RPBE": -0.03}, {"member": "La", "r²SCAN": 0.16, "PBEsol": 0.23, "RPBE": 0.02}, {"member": "Hf", "r²SCAN": -0.11, "PBEsol": -0.1, "RPBE": -0.12}, {"member": "Ta", "r²SCAN": 0.11, "PBEsol": 0.1, "RPBE": 0.1}, {"member": "W", "note": "Its record lists a doubt.", "r²SCAN": -0.11, "PBEsol": -0.07, "RPBE": -0.07}, {"member": "Re", "r²SCAN": -0.06, "PBEsol": -0.05, "RPBE": 0.13}, {"member": "Ir", "note": "Its record lists a doubt.", "r²SCAN": -0.25, "PBEsol": -0.36, "RPBE": -0.2}, {"member": "Pt", "note": "Its record lists a doubt.", "r²SCAN": 0.0, "PBEsol": -0.12, "RPBE": 0.02}, {"member": "Au", "note": "Its record lists a doubt.", "r²SCAN": -0.02, "PBEsol": 0.05, "RPBE": -0.01}, {"member": "Bi", "r²SCAN": 0.45, "PBEsol": 0.47, "RPBE": 0.34}]}, {"quantity": "the hop's barrier, in eV", "methods_and_checks": ["Plane-wave PAW DFT, on paths that a learned potential proposed, in cells of 100 to 120 atoms that learned potentials quenched. The other methods are single points on them, and PBEsol's and RPBE's are scaled to their own volumes. This sort of host hasn't been checked. In metallic glasses, changes between guests in the main method's mean activation over the host's own atom missed those in measured activation energies of diffusion by 105% of their size. Sites differ, and one guest's barriers in one host scatter by a median 60% of their mean."], "members": [{"member": "Li", "note": "Its record lists a doubt.", "r²SCAN": 0.52, "PBEsol": 0.47, "RPBE": 0.47}, {"member": "Be", "note": "Its record lists a doubt.", "r²SCAN": 0.55, "PBEsol": 0.56, "RPBE": 0.63}, {"member": "B", "note": "Its record lists a doubt.", "r²SCAN": 1.63, "PBEsol": 1.78, "RPBE": 1.43}, {"member": "Na", "r²SCAN": 0.65, "PBEsol": 0.6, "RPBE": 0.56}, {"member": "Mg", "r²SCAN": 0.99, "PBEsol": 1.04, "RPBE": 0.92}, {"member": "Al", "r²SCAN": 0.84, "PBEsol": 1.05, "RPBE": 0.74}, {"member": "Si", "note": "Its record lists a doubt.", "r²SCAN": 0.75, "PBEsol": 0.75, "RPBE": 0.66}, {"member": "P", "r²SCAN": 1.19, "PBEsol": 0.84, "RPBE": 1.12}, {"member": "K", "r²SCAN": 0.56, "PBEsol": 0.53, "RPBE": 0.46}, {"member": "Ti", "r²SCAN": 1.83, "PBEsol": 1.99, "RPBE": 1.72}, {"member": "V", "r²SCAN": 1.36, "PBEsol": 1.56, "RPBE": 1.28}, {"member": "Cr"}, {"member": "Mn"}, {"member": "Fe"}, {"member": "Co"}, {"member": "Ni"}, {"member": "Cu", "note": "Its record lists a doubt.", "r²SCAN": 0.14, "PBEsol": 0.15, "RPBE": 0.16}, {"member": "Zn", "note": "From both sites the guest relaxed to within 1 Å of one place, so it makes no hop between them."}, {"member": "Ga", "note": "From both sites the guest relaxed to within 1 Å of one place, so it makes no hop between them."}, {"member": "Ge", "r²SCAN": 0.45, "PBEsol": 0.53, "RPBE": 0.47}, {"member": "Y", "r²SCAN": 1.82, "PBEsol": 1.87, "RPBE": 1.69}, {"member": "Zr", "r²SCAN": 2.25, "PBEsol": 2.47, "RPBE": 2.15}, {"member": "Nb", "r²SCAN": 2.43, "PBEsol": 2.58, "RPBE": 2.27}, {"member": "Mo", "note": "Its record lists a doubt.", "r²SCAN": 1.94, "PBEsol": 2.16, "RPBE": 1.84}, {"member": "Ru", "r²SCAN": 1.78, "PBEsol": 1.67, "RPBE": 1.71}, {"member": "Rh", "note": "Its record lists a doubt.", "r²SCAN": 1.43, "PBEsol": 1.25, "RPBE": 1.26}, {"member": "Pd", "note": "From both sites the guest relaxed to within 1 Å of one place, so it makes no hop between them."}, {"member": "Ag", "note": "From both sites the guest relaxed to within 1 Å of one place, so it makes no hop between them."}, {"member": "In", "note": "Its record lists a doubt.", "r²SCAN": 0.9, "PBEsol": 0.86, "RPBE": 0.88}, {"member": "Sn", "r²SCAN": 0.59, "PBEsol": 0.58, "RPBE": 0.52}, {"member": "Sb", "r²SCAN": 0.79, "PBEsol": 0.76, "RPBE": 0.77}, {"member": "La", "r²SCAN": 1.3, "PBEsol": 1.38, "RPBE": 1.27}, {"member": "Hf", "r²SCAN": 2.42, "PBEsol": 2.56, "RPBE": 2.27}, {"member": "Ta", "r²SCAN": 2.6, "PBEsol": 2.75, "RPBE": 2.43}, {"member": "W", "note": "Its record lists a doubt.", "r²SCAN": 2.16, "PBEsol": 2.4, "RPBE": 2.05}, {"member": "Re", "r²SCAN": 1.8, "PBEsol": 1.93, "RPBE": 1.71}, {"member": "Ir", "note": "Its record lists a doubt.", "r²SCAN": 2.14, "PBEsol": 1.85, "RPBE": 2.0}, {"member": "Pt", "note": "Its record lists a doubt.", "r²SCAN": 0.9, "PBEsol": 0.8, "RPBE": 0.85}, {"member": "Au", "note": "Its record lists a doubt.", "r²SCAN": 0.23, "PBEsol": 0.2, "RPBE": 0.23}, {"member": "Bi", "r²SCAN": 1.0, "PBEsol": 0.94, "RPBE": 0.93}]}, {"quantity": "the energy of forming the vacancy beside the guest and making the hop, over that for the host's own atom, in eV", "methods_and_checks": ["Plane-wave PAW DFT, on paths that a learned potential proposed, in cells of 100 to 120 atoms that learned potentials quenched. The other methods are single points on them, and PBEsol's and RPBE's are scaled to their own volumes. This sort of host hasn't been checked. In metallic glasses, changes between guests in the main method's mean activation over the host's own atom missed those in measured activation energies of diffusion by 105% of their size. Sites differ, and one guest's barriers in one host scatter by a median 60% of their mean."], "members": [{"member": "Li", "note": "Its record lists a doubt.", "r²SCAN": -1.65, "PBEsol": -1.8, "RPBE": -1.62}, {"member": "Be", "note": "Its record lists a doubt.", "r²SCAN": -1.3, "PBEsol": -1.44, "RPBE": -1.16}, {"member": "B", "note": "Its record lists a doubt.", "r²SCAN": -0.38, "PBEsol": -0.44, "RPBE": -0.33}, {"member": "Na", "r²SCAN": -1.73, "PBEsol": -1.87, "RPBE": -1.71}, {"member": "Mg", "r²SCAN": -1.37, "PBEsol": -1.38, "RPBE": -1.28}, {"member": "Al", "r²SCAN": -1.36, "PBEsol": -1.22, "RPBE": -1.24}, {"member": "Si", "note": "The guest's places with and without the vacancy are 1.8 Å apart, so the difference between two sites might count as binding."}, {"member": "P", "r²SCAN": -0.6, "PBEsol": -1.0, "RPBE": -0.64}, {"member": "K", "r²SCAN": -1.84, "PBEsol": -2.11, "RPBE": -1.68}, {"member": "Ti", "r²SCAN": -0.67, "PBEsol": -0.62, "RPBE": -0.64}, {"member": "V", "r²SCAN": -0.97, "PBEsol": -0.95, "RPBE": -0.99}, {"member": "Cr"}, {"member": "Mn"}, {"member": "Fe"}, {"member": "Co"}, {"member": "Ni"}, {"member": "Cu", "note": "Its record lists a doubt.", "r²SCAN": -2.2, "PBEsol": -2.27, "RPBE": -2.03}, {"member": "Zn", "note": "From both sites the guest relaxed to within 1 Å of one place, so it makes no hop between them."}, {"member": "Ga", "note": "From both sites the guest relaxed to within 1 Å of one place, so it makes no hop between them."}, {"member": "Ge", "r²SCAN": -1.36, "PBEsol": -1.69, "RPBE": -1.45}, {"member": "Y", "r²SCAN": -0.72, "PBEsol": -0.68, "RPBE": -0.54}, {"member": "Zr", "r²SCAN": -0.26, "PBEsol": -0.1, "RPBE": -0.12}, {"member": "Mo", "note": "Its record lists a doubt.", "r²SCAN": -0.23, "PBEsol": -0.23, "RPBE": -0.25}, {"member": "Ru", "r²SCAN": -0.44, "PBEsol": -0.6, "RPBE": -0.4}, {"member": "Rh", "note": "Its record lists a doubt.", "r²SCAN": -0.76, "PBEsol": -1.0, "RPBE": -0.83}, {"member": "Pd", "note": "From both sites the guest relaxed to within 1 Å of one place, so it makes no hop between them."}, {"member": "Ag", "note": "From both sites the guest relaxed to within 1 Å of one place, so it makes no hop between them."}, {"member": "In", "note": "Its record lists a doubt.", "r²SCAN": -1.87, "PBEsol": -2.05, "RPBE": -1.66}, {"member": "Sn", "r²SCAN": -1.91, "PBEsol": -2.16, "RPBE": -1.83}, {"member": "Sb", "r²SCAN": -1.55, "PBEsol": -1.92, "RPBE": -1.47}, {"member": "La", "r²SCAN": -1.29, "PBEsol": -1.43, "RPBE": -1.02}, {"member": "Hf", "r²SCAN": 0.1, "PBEsol": 0.08, "RPBE": 0.12}, {"member": "Ta", "r²SCAN": 0.06, "PBEsol": 0.07, "RPBE": 0.06}, {"member": "W", "note": "Its record lists a doubt.", "r²SCAN": -0.16, "PBEsol": -0.11, "RPBE": -0.15}, {"member": "Re", "r²SCAN": -0.57, "PBEsol": -0.6, "RPBE": -0.69}, {"member": "Ir", "note": "Its record lists a doubt.", "r²SCAN": -0.04, "PBEsol": -0.37, "RPBE": -0.07}, {"member": "Pt", "note": "Its record lists a doubt.", "r²SCAN": -1.52, "PBEsol": -1.66, "RPBE": -1.45}, {"member": "Au", "note": "Its record lists a doubt.", "r²SCAN": -2.18, "PBEsol": -2.42, "RPBE": -2.03}, {"member": "Bi", "r²SCAN": -1.88, "PBEsol": -2.12, "RPBE": -1.68}]}]}